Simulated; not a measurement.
{"formula": "Cs2RbGaF6", "space_group": "Fm-3m", "property": "refractive index and optical absorption", "method": {"name": "r²SCAN by independent particles, moved to HSE06's gap, without excitons, local fields, phonons or spin–orbit coupling", "program": "dft", "known_error": "In our tests on 54 crystals with direct gaps over 1.2 eV, it missed the refractive index measured below the gap by 3% on average, while Abbe numbers were about a quarter too high, and absorption near the edge was often only half the measured."}, "notes": ["The onsets rest on HSE06's gap, which is too narrow in such halides, and leave out excitons, which lower a real edge and so take back part of that error. In our tests on five, that gap lay from 1.5 eV under the measured edge of absorption to 0.3 above it.", "The remaining notes are on the crystal's structure and ground state.", "The gap of a halide in r²SCAN is typically 25 to 35% too narrow, by our tests."], "structure": {"cell": {"a": 9.154}, "sites": [["Cs", "8c", 0.25, 0.25, 0.25], ["Rb", "4a", 0, 0, 0], ["Ga", "4b", 0.5, 0.5, 0.5], ["F", "24e", 0.2922, 0, 0]], "relaxed_in": "r²SCAN", "starting_structure": "a calculated one from the Materials Project"}, "values": {"refractive_index_at_long_wavelengths": 1.49, "electronic_permittivity": 2.21, "refractive_index_at_589_nm": 1.5, "abbe_number": 93, "onset_of_direct_absorption_at_1_per_μm_eV": 8.81, "onset_above_band_gap_eV": 0.31, "onset_of_direct_absorption_at_10_per_μm_eV": 9.43, "direct_absorption_at_589_nm_per_μm": 0, "efficiency_of_an_ideal_solar_cell_0.5_μm_thick_by_direct_absorption_percent": 0.0}, "ground_state": {"method": "r²SCAN", "program": "dft", "energy_above_hull_meV_per_atom": 0, "magnetic_order": "none"}, "notes_on_the_results": {"notes": ["Every transition is moved up by 1.30 eV, which makes the least direct gap 8.50 eV, as in HSE06. That is also its band gap.", "The transition across r²SCAN's least direct gap, at Γ, is forbidden or nearly so: its Kane energy 2|p|²/m is under 0.01 eV. The first transition at that point whose mean Kane energy is 1 eV or more lies 0.31 eV higher.", "Direct absorption that is under 1 per μm, but can still matter in a thick piece, begins at the least direct gap of 8.50 eV.", "Up to 16 eV, the mean ε₂, smoothed by 0.1 eV, has peaks of 2.3 at 10.7 eV and 4.2 at 15.1 eV."]}, "run_times": {"this_property": ["HSE06 single point with band energies (10 atoms, 3×3×3 k-mesh, bands at 3 k-points): 9 s on 16 vCPUs (AMD EPYC).", "r²SCAN single point with independent-particle optics (10 atoms, 5×5×5 k-mesh, 85 bands, k·p interpolation between the k-points): 21 s on 4 vCPUs (AMD EPYC).", "r²SCAN single point with independent-particle optics (10 atoms, 5×5×5 k-mesh, 1 k-point for the optics, 28 empty bands): 8 s on 4 vCPUs (AMD EPYC).", "Together these used 4.3 vCPU-minutes."]}}